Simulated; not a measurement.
{"formula": "La4AuAsTe2", "space_group": "P2/m", "property": "plasma frequency and Fermi velocity", "method": {"name": "r²SCAN+rVV10", "program": "The DFT code and BoltzTraP2 26.3.1", "known_error": "In our tests on 28 metals, its plasma frequencies missed the measured ones by 13% in the median and were mostly too high, most of all in the magnets Fe and FeSn, at 1.7 and 2.6 times the measured."}, "notes": ["BoltzTraP2 interpolated the bands from 612 irreducible k-points. The sums over the Fermi surface are at 300 K, without spin–orbit coupling. The plasma frequency is Drude's, unscreened. All electrons are taken to have one mean free path λ, which isn't calculated. Correlations that make electrons heavier are left out.", "These are the figures of the magnetic order that is given, and can change much with that order."], "caution": "The crystal's structure or ground state is in some doubt; see the notes after the results.", "values": {"plasma_frequency_eV": 2.07, "rms_fermi_velocity_1e5_m_per_s": 2.72, "resistivity_times_mean_free_path_1e-16_ohm_m2": 33.6, "lowest_plasma_frequency_eV": 1.8, "highest_plasma_frequency_eV": 2.32, "resistivity_times_mean_free_path_along_best_axis_1e-16_ohm_m2": 27.0, "resistivity_times_mean_free_path_along_worst_axis_1e-16_ohm_m2": 45.7, "spin_polarisation_of_current_percent": 7}, "structure": {"cell": {"a": 7.802, "b": 4.388, "c": 7.841, "beta": 108.91}, "sites": [["La", "2m", 0.2637, 0, 0.7706], ["La", "2n", 0.2435, 0.5, 0.2279], ["Au", "1a", 0, 0, 0], ["As", "1e", 0.5, 0.5, 0], ["Te", "1f", 0, 0.5, 0.5], ["Te", "1g", 0.5, 0, 0.5]], "relaxed_in": "r²SCAN+rVV10", "starting_structure": "a calculated one from the Alexandria database"}, "ground_state": {"method": "r²SCAN+rVV10", "program": "dft", "energy_above_hull_meV_per_atom": 57, "magnetic_order": "ferromagnetic", "kind_of_order_is_decided_in_this_method": false}, "notes_on_the_results": {"notes": ["The plasma frequency is 2.32 eV at 17° from the normal to the ab plane, 2.07 along b and 1.80 at 17° from a, with a root mean square of 2.07.", "The resistivity times λ is 27.0 × 10⁻¹⁶ Ω m² at 16° from the normal to the ab plane, 32.9 along b and 45.7 at 16° from a, with a harmonic mean of 33.6.", "The mean plasma frequency is 1.52 eV for the majority spin and 1.42 eV for the minority spin, which add in squares. In these sums the two spins have 0.37 and 0.33 states per eV and atom, with root-mean-square velocities of 2.73 and 2.70 × 10⁵ m/s. With one relaxation time, the current's spin polarisation is 7%, in favour of the majority spin.", "The remaining notes are on the crystal's structure and ground state.", "The magnetic order is undecided, since the lowest states are too close to rank with confidence. DFT often gives a metal weak moments that the real one lacks, so this one's may not be real."]}, "run_times": {"this_property": ["r²SCAN+rVV10 single point with band energies, 5 runs (8 atoms, 336 k-points, spin-polarised): from 43 s (bands at 241 k-points) to 68 s (bands at 612 k-points) on 16 vCPUs, summing to 4.4 min.", "BoltzTraP2, band interpolation and Boltzmann transport, 3 runs (8 atoms, 8 bands): from 4 s (91 irreducible k-points) to 6 s (612 irreducible k-points) on 4 vCPUs (Intel Xeon), summing to 14 s.", "Together these used 72 vCPU-minutes."]}}